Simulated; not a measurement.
{"formula": "Ba2In7Ge", "space_group": "P-4m2", "property": "plasma frequency and Fermi velocity", "method": {"name": "r²SCAN", "program": "The DFT code and BoltzTraP2 26.3.1", "known_error": "In our tests on 28 metals, its plasma frequencies missed the measured ones by 13% in the median and were mostly too high, most of all in the magnets Fe and FeSn, at 1.7 and 2.6 times the measured."}, "notes": ["BoltzTraP2 interpolated the bands from 192 irreducible k-points. The sums over the Fermi surface are at 300 K, without spin–orbit coupling. The plasma frequency is Drude's, unscreened. All electrons are taken to have one mean free path λ, which isn't calculated. Correlations that make electrons heavier are left out."], "values": {"plasma_frequency_eV": 3.62, "rms_fermi_velocity_1e5_m_per_s": 8.47, "resistivity_times_mean_free_path_1e-16_ohm_m2": 35.3, "lowest_plasma_frequency_eV": 1.54, "highest_plasma_frequency_eV": 4.3, "resistivity_times_mean_free_path_along_best_axis_1e-16_ohm_m2": 25.7, "resistivity_times_mean_free_path_along_worst_axis_1e-16_ohm_m2": 144}, "structure": {"cell": {"a": 5.034, "c": 11.715}, "sites": [["Ba", "2g", 0, 0.5, 0.2597], ["In", "1a", 0, 0, 0], ["In", "1b", 0.5, 0.5, 0], ["In", "1c", 0.5, 0.5, 0.5], ["In", "2g", 0, 0.5, 0.6219], ["In", "2g", 0, 0.5, 0.8647], ["Ge", "1d", 0, 0, 0.5]], "relaxed_in": "r²SCAN", "starting_structure": "a calculated one from the Alexandria database"}, "ground_state": {"method": "r²SCAN", "program": "dft", "energy_above_hull_meV_per_atom": 24, "magnetic_order": "none"}, "notes_on_the_results": {"notes": ["The plasma frequency is 4.30 eV in the ab plane and 1.54 along c, with a root mean square of 3.62. On their own k-mesh, these sums have 0.21 states per eV and atom at the Fermi level.", "The resistivity times λ is 25.7 × 10⁻¹⁶ Ω m² in the ab plane and 144 along c, with a harmonic mean of 35.3."]}, "run_times": {"this_property": ["r²SCAN single point with band energies (10 atoms, 144 k-points, bands at 40 k-points): 27 s on 4 vCPUs (AMD EPYC).", "r²SCAN single point with band energies, 4 runs (10 atoms, 144 k-points): from 13 s (bands at 75 k-points) to 40 s (bands at 320 k-points) on 16 vCPUs (AMD EPYC), summing to 1.7 min.", "BoltzTraP2, band interpolation and Boltzmann transport, 3 runs (10 atoms): from 4 s (6 bands, 40 irreducible k-points) to 7 s (6 bands, 192 irreducible k-points) on 4 vCPUs (AMD EPYC), summing to 16 s.", "Together these used 30 vCPU-minutes."]}}